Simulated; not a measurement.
{"reaction": "Si(NHEt)(NMe2)3 → SiH(NMe2)3 + HN=CHMe", "what": "β-Hydride elimination from NHEt in tris(dimethylamino)(ethylamino)silane, in the gas", "ligands": {"NHEt": "ethylamido", "NMe2": "dimethylamido"}, "about": "Each species is calculated as one uncharged molecule in vacuum, in its lowest form found, whatever its form in a real solid, liquid or vapour. Molecules are chosen to fill series, and some have never been made.", "series": ["β-Hydride elimination from NHEt in M(NHEt)(NMe2)3, in the gas", "β-Hydride elimination from X in Si(NMe2)3X, in the gas", "β-Hydride elimination from NHEt in Si(NHEt)Z3, in the gas"], "method": {"program": "The DFT code, in Gaussian basis sets, with all electrons and scalar relativity (X2C).", "structures": "Shapes, conformers and spins were searched with the learned potential OrbMol-v2. The lowest few of each spin were then relaxed in PBE0-D3(BJ), which also gave the harmonic vibrations. That used x2c-TZVPPall on C and H, and the energies' basis on other atoms.", "energies": "Single points on those structures, each with a search for lower electronic states, in x2c-TZVPPall (quadruple zeta from K on) with added diffuse functions, and with no counterpoise correction. Open shells are unrestricted, and so is a singlet where that lowers it. Each species has the spin that is lowest in ωB97M-V, which is the main method. ωB97M(2) is a double hybrid.", "CCSD(T)": "On restricted Hartree–Fock orbitals, in x2c-TZVPPall, plus MP2's change on going to x2c-QZVPPall with added diffuse functions. Hf to Hg instead have cc-pwCVTZ-PP and cc-pwCVQZ-PP, with core potentials. The valence is correlated, with any shells just under it, and the rest is frozen. It isn't extrapolated to a complete basis.", "thermal_terms": "An ideal gas at 1 bar, of rigid rotors with PBE0-D3(BJ)'s unscaled harmonic vibrations. The entropy of modes under about 100 cm⁻¹ is damped by Grimme's formula. Only one conformer counts, so entropies and free energies of floppy molecules are rough. All the methods share these terms, and the spin–orbit shift.", "charges_and_bond_orders": "Intrinsic charges and spin populations come from the DFT code's own form of intrinsic atomic orbitals, and bond orders are Wiberg–Mayer indices in similar orbitals.", "spin_orbit_coupling": "Only degenerate radicals' first-order lowering is counted, from their PBE0 orbitals, or for a free atom from the DFT code's built-in PBE atom."}, "check_against_measurements": "This kind of step is unchecked, as the check had no such case. On 16 measured enthalpies of reductive elimination (of H2, CH4, SiH4 or a halogen, mostly from groups 13 and 14), ωB97M-V is off by a mean of 11 kJ/mol (3.7%), and passes the marks that were set beforehand.", "check_of_the_search": "Of 139 random reactions that were searched again, with 2.5 times the effort and other random starts, 0 of 263 species and 2 of 32 saddles came out over 4 kJ/mol lower. The largest fall in a barrier was 41 kJ/mol (13%). The reaction enthalpies moved by a mean of 0.1 kJ/mol (0.04%). That leaves out 1 whose repeat hadn't ended.", "products_less_reactants": {"enthalpy_at_298_K_kJ_per_mol": {"ωB97M-V": 160.4, "PBE0-D3(BJ)": 165.5, "r²SCAN-D4": 159.1, "ωB97M(2)": 157.6, "CCSD(T)": 156.1}, "agreement": "The 5 values agree on its sign. They span 9 kJ/mol, or 6% of ωB97M-V's.", "its_parts_kJ_per_mol": {"ωB97M-V electronic energy": 175.7, "spin–orbit shift": 0.0, "PBE0-D3(BJ) zero-point energy": -16.9, "heating to 298 K": 1.6}, "PBE0-D3(BJ)_entropy_at_298_K_J_per_mol_K": 182, "ωB97M-V_Gibbs_energy_at_1_bar_kJ_per_mol": {"298 K": 106, "500 K": 68, "700 K": 31}, "D3(BJ)_dispersion's_part_of_PBE0's_value_kJ_per_mol": 21.7}, "barrier": {"path": "One step, in the reactant's spin, in which a hydrogen moves from the ligand's β carbon to the centre, through a four-membered ring. No other mechanism was searched, and one may be faster.", "search": "It's the lowest found in 40 tries with the learned potential OrbMol-v2, refined in PBE0-D3(BJ). Only the potential's own saddle, which lies close by, was followed downhill to both sides.", "check_against_measurements": "This reaction counts as unchecked, as the check had too few cases like it. A check on 9 measured activation energies (of β-hydride elimination from alkyls of B, Al and Ga, and of the decay of SiH4, Si2H6 and GeH4) missed its marks, as only 5 gave a saddle in PBE0. With ωB97M-V added for such saddles, 9 of the same cases give one, and ωB97M-V is off by a mean of 10 kJ/mol (6.3%), and most on Si2H6, whose saddle lies under its products. Its changes between like molecules are 83% off, and too few are clear for a verdict.", "from_the_separate_reactants_to_the_saddle_without_tunnelling": {"enthalpy_at_298_K_kJ_per_mol": {"ωB97M-V": 319.7, "PBE0-D3(BJ)": 308.8, "r²SCAN-D4": 297.1, "ωB97M(2)": 319.6, "CCSD(T)": 320.8}, "agreement": "The 5 values agree on its sign. They span 24 kJ/mol, or 7% of ωB97M-V's.", "its_parts_kJ_per_mol": {"ωB97M-V electronic energy": 335.5, "spin–orbit shift": 0.0, "PBE0-D3(BJ) zero-point energy": -13.6, "heating to 298 K": -2.1}, "PBE0-D3(BJ)_entropy_at_298_K_J_per_mol_K": -14, "ωB97M-V_Gibbs_energy_at_1_bar_kJ_per_mol": {"298 K": 324, "500 K": 326, "700 K": 328}, "D3(BJ)_dispersion's_part_of_PBE0's_value_kJ_per_mol": -0.4}, "saddle_in_PBE0-D3(BJ)": {"imaginary_wavenumber_cm⁻¹": 492, "breaking": [{"bond": "C–H", "length_Å": 1.95, "order": 0.15}, {"bond": "Si–N", "length_Å": 1.915, "order": 0.48}], "forming": [{"bond": "Si–H", "length_Å": 1.658, "order": 0.5}], "moving_hydrogen's_intrinsic_charge_e": -0.3, "centre's_intrinsic_charge_e": 1.32, "atoms_Å": "Si 0.000 0.000 0.000; C 1.507 -3.383 -0.874; C 1.490 -1.921 -0.659; N 0.816 -1.063 -1.369; H 2.478 -3.684 -1.280; H 0.714 -3.709 -1.545; H 1.395 -3.887 0.088; H 0.471 -1.318 0.890; H 2.239 -1.515 0.012; H 0.196 -1.454 -2.066; C 1.546 0.420 2.336; N 1.016 0.912 1.089; C 1.340 2.310 0.933; H 1.117 0.955 3.195; H 2.636 0.559 2.387; H 1.327 -0.641 2.450; H 2.426 2.464 0.993; H 0.999 2.688 -0.025; H 0.885 2.922 1.725; C -2.000 -1.308 1.449; N -1.620 -0.593 0.261; C -2.641 -0.655 -0.752; H -1.237 -1.206 2.220; H -2.144 -2.384 1.264; H -2.947 -0.919 1.846; H -2.308 -0.150 -1.656; H -3.572 -0.174 -0.418; H -2.894 -1.697 -1.001; C -1.444 2.238 -0.847; N -0.435 1.265 -1.167; C 0.350 1.679 -2.293; H -1.019 3.233 -0.638; H -2.154 2.368 -1.677; H -2.011 1.930 0.032; H 0.857 2.646 -2.128; H 1.122 0.946 -2.525; H -0.276 1.810 -3.190"}}, "rates": {"method": "Transition-state theory for this one path, with no tunnelling or recrossing. It's capped where the step or its reverse would outrun the collisions of hard spheres 5 Å across. It's the forward rate alone, in the high-pressure limit, so a small molecule at a reactor's pressure can be far slower, and a surface far faster. The rates aren't checked against measurements, and an error of 10 kJ/mol changes one 8-fold at 300 °C. The methods share their entropies, whose error can be tenfold too, and isn't in the spread.", "200 °C": {"log10_of_the_rate_per_s": {"ωB97M-V": -23.0, "PBE0-D3(BJ)": -21.8, "r²SCAN-D4": -20.5, "ωB97M(2)": -22.9, "CCSD(T)": -23.1}, "spread_across_methods_in_powers_of_ten": 2.6, "in_ωB97M-V": {"set_by": "the saddle", "ΔH_kJ_per_mol": 319, "log10_of_the_prefactor_of_exp(−ΔH/RT)_per_s": 12.3}}, "300 °C": {"log10_of_the_rate_per_s": {"ωB97M-V": -16.7, "PBE0-D3(BJ)": -15.7, "r²SCAN-D4": -14.6, "ωB97M(2)": -16.7, "CCSD(T)": -16.8}, "spread_across_methods_in_powers_of_ten": 2.2, "in_ωB97M-V": {"set_by": "the saddle", "ΔH_kJ_per_mol": 319, "log10_of_the_prefactor_of_exp(−ΔH/RT)_per_s": 12.4}}, "400 °C": {"log10_of_the_rate_per_s": {"ωB97M-V": -12.3, "PBE0-D3(BJ)": -11.4, "r²SCAN-D4": -10.5, "ωB97M(2)": -12.3, "CCSD(T)": -12.4}, "spread_across_methods_in_powers_of_ten": 1.8, "in_ωB97M-V": {"set_by": "the saddle", "ΔH_kJ_per_mol": 319, "log10_of_the_prefactor_of_exp(−ΔH/RT)_per_s": 12.4}}}, "species": [{"species": "Si(NHEt)(NMe2)3", "name": "tris(dimethylamino)(ethylamino)silane", "formula": "C8H24N4Si", "spin": "singlet", "starts_relaxed": {"by the learned potential": 40, "by DFT, until clearly higher": 2}, "in_PBE0-D3(BJ)": {"bonds_to_the_centre": [{"ligand": "NHEt", "count": 1, "distances_Å": {"Si–N": 1.716}, "bond_order": 0.83, "relaxed_force_constant_N_per_m": 409, "ligand's_intrinsic_charge_e": -0.36}, {"ligand": "NMe2", "count": 3, "distances_Å": {"Si–N": 1.72}, "bond_order": 0.81, "relaxed_force_constant_N_per_m": 415, "ligand's_intrinsic_charge_e": -0.38}], "angles_degrees": {"N–Si–N": [104, 105, 111, 112, 113]}, "centre's_charge_e": {"intrinsic": 1.49, "Bader": 3.16}, "dipole_moment_D": 0.36, "highest_filled_level_eV": -5.85, "orbital_gap_eV": 5.6, "zero_point_energy_kJ_per_mol": 873.6, "entropy_at_298_K_J_per_mol_K": 573, "strongest_harmonic_infrared_bands_[cm⁻¹,km/mol]": [[1024, 395], [1330, 207], [2967, 199], [2974, 429], [3007, 307]], "atoms_Å": "Si 0.000 0.000 0.000; C 1.456 -3.291 -0.333; C 1.991 -1.890 -0.588; N 0.996 -0.940 -1.035; H 1.021 -3.714 -1.242; H 0.676 -3.271 0.431; H 2.251 -3.962 0.003; H 2.437 -1.500 0.330; H 2.806 -1.938 -1.319; H 0.695 -1.086 -1.985; C 1.107 -0.390 2.526; N 0.848 0.488 1.415; C 1.611 1.707 1.466; H 0.837 0.084 3.479; H 2.169 -0.669 2.595; H 0.525 -1.308 2.431; H 2.695 1.525 1.411; H 1.339 2.363 0.639; H 1.419 2.250 2.401; C -2.107 -0.503 1.763; N -1.358 -0.877 0.592; C -2.047 -1.840 -0.226; H -1.573 0.262 2.327; H -2.267 -1.365 2.425; H -3.101 -0.104 1.510; H -1.429 -2.132 -1.075; H -2.999 -1.450 -0.617; H -2.278 -2.749 0.345; C -1.703 2.048 -0.722; N -0.483 1.328 -0.979; C 0.388 2.013 -1.899; H -1.522 3.021 -0.241; H -2.246 2.243 -1.656; H -2.359 1.470 -0.072; H 0.657 3.020 -1.544; H 1.308 1.448 -2.042; H -0.094 2.139 -2.878"}}, {"species": "SiH(NMe2)3", "name": "tris(dimethylamino)silane (3DMAS)", "formula": "C6H19N3Si", "spin": "singlet", "starts_relaxed": {"by the learned potential": 32, "by DFT, until clearly higher": 3}, "in_PBE0-D3(BJ)": {"bonds_to_the_centre": [{"ligand": "H", "count": 1, "distances_Å": {"Si–H": 1.49}, "bond_order": 0.85, "relaxed_force_constant_N_per_m": 272, "ligand's_intrinsic_charge_e": -0.19}, {"ligand": "NMe2", "count": 3, "distances_Å": {"Si–N": 1.72}, "bond_order": 0.83, "relaxed_force_constant_N_per_m": 409, "ligand's_intrinsic_charge_e": -0.37}], "angles_degrees": {"H–Si–N": [104, 118], "N–Si–N": [106, 120]}, "centre's_charge_e": {"intrinsic": 1.27, "Bader": 3.05}, "dipole_moment_D": 0.65, "highest_filled_level_eV": -5.84, "orbital_gap_eV": 5.58, "zero_point_energy_kJ_per_mol": 676.4, "entropy_at_298_K_J_per_mol_K": 493, "strongest_harmonic_infrared_bands_[cm⁻¹,km/mol]": [[1024, 388], [1248, 169], [1331, 208], [2979, 543], [3016, 316]], "atoms_Å": "Si 0.000 0.000 0.000; H -1.024 0.821 -0.705; C -0.105 -2.627 0.868; N -0.744 -1.541 0.170; C -1.816 -1.969 -0.690; H -0.821 -3.164 1.503; H 0.692 -2.250 1.511; H 0.335 -3.361 0.178; H -1.476 -2.673 -1.464; H -2.604 -2.472 -0.115; H -2.267 -1.111 -1.192; C 1.424 1.523 1.830; N 0.462 0.478 1.583; C -0.320 0.158 2.751; H 0.942 2.440 2.196; H 2.155 1.215 2.589; H 1.965 1.768 0.916; H -1.063 -0.602 2.516; H -0.846 1.041 3.141; H 0.318 -0.223 3.560; C 1.340 0.556 -2.359; N 1.406 0.160 -0.977; C 2.662 -0.445 -0.613; H 2.116 1.296 -2.594; H 1.482 -0.294 -3.043; H 0.372 1.007 -2.580; H 2.868 -1.353 -1.198; H 3.498 0.248 -0.779; H 2.662 -0.717 0.443"}}, {"species": "HN=CHMe", "name": "ethanimine", "formula": "C2H5N", "smiles": "CC=N", "spin": "singlet"}], "run_times": ["search over shapes, conformers and spins, with the learned potential OrbMol-v2, 3 runs (8 to 37 atoms): 26 to 251 s each on 4 vCPUs (AMD EPYC).", "PBE0-D3(BJ) relaxations and vibrations, in the DFT code, 2 runs (29 to 37 atoms): 75 to 282 s each on 16 vCPUs (AMD EPYC).", "single points in four functionals, with PBE0's charges and bond orders, in the DFT code, 3 runs (29 to 37 atoms): 69 to 218 s each on 16 vCPUs (AMD EPYC).", "PBE0-D3(BJ) relaxations and vibrations, in the DFT code (8 atoms): 80 s on 4 vCPUs (AMD EPYC).", "single points in four functionals, with PBE0's charges and bond orders, in the DFT code (8 atoms): 29 s on 4 vCPUs (AMD EPYC).", "CCSD(T) in a triple-zeta basis, and MP2 in a quadruple-zeta one, in the DFT code, 3 runs (29 to 37 atoms): 32 to 73 s each on one H200.", "CCSD(T) in a triple-zeta basis, and MP2 in a quadruple-zeta one, in the DFT code (8 atoms): 14 s on 8 vCPUs (AMD EPYC).", "search for the saddle point, with the learned potential OrbMol-v2 (37 atoms): 1,778 s on 4 vCPUs (AMD EPYC).", "PBE0-D3(BJ) saddle search and vibrations, in the DFT code (37 atoms): 185 s on 16 vCPUs (AMD EPYC)."]}